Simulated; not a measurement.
{"material": "AgTe3", "space_group": "Im-3m (229)", "method": "Plane-wave PAW DFT in our DFT code, on a perfect, fully ordered crystal, which may really be disordered, or stable only at another pressure or temperature. The main method, r²SCAN, relaxed it at 0 K within its space group, and searched its primitive cell for a lower electronic or magnetic state. Its Fermi surface is in r²SCAN, PBEsol, LAK (the meta-GGA of Lebeda, Aschebrock and Kümmel), HSE06 and r²SCAN with spin–orbit coupling, all from that structure and any moments, with no further search. Spin–orbit coupling is left out unless it's named. The interpolated bands were cut into sheets at a row of energies, for a thermal mean at 295 K, and Chambers's formula was summed over the electrons' semiclassical orbits on them, without magnetic breakdown. Except in any section on phonons, the scattering isn't calculated. Every state is assumed to have either the same mean free path λ or the same relaxation time, whose size then cancels from the weak-field Hall coefficient. In r²SCAN, PBEsol, LAK, HSE06 and r²SCAN with spin–orbit coupling the sheets are the program's coarser ones, since the run with the usual ones failed. The Hall tensors for assumed scattering in r²SCAN, PBEsol, LAK, HSE06 and r²SCAN with spin–orbit coupling, at 295 K, and any bands' parts of them, come instead from further runs, in which our own code summed the weak-field limit of Chambers's formula over the sheets' triangles, with no orbits. Those sheets were cut at the usual accuracy, though in r²SCAN with spin–orbit coupling without the program's optional refinement.", "definitions": "The Hall tensor R is that of E = (R B) × J, and is negative for electrons. Its mean is a third of its trace. The Hall density is 1/|eR|, from that mean, and counts the carriers only for a single round pocket. ρλ is the resistivity times an equal path, and its mean is that of the mean conductivity. The Hall mobility is the size of the mean R over the mean resistivity, so in an anisotropic metal it mixes directions. It's left out where the anisotropy is extreme, or puts it above the mobility for every choice of axes. The ballistic conductance is per area of the named plane. x lies along a, y in the plane of a and b, and z at right angles to both.", "tests": "Our tests, as shares of a Hall tensor's largest component (or of 0.5e-10 m³/C, if that is more), for assumed scattering: in the main method, finer meshes and sheets moved about 4,000 metals' tensors at 0 K by a median 0.3%, about one in 100 by over 10%, and the worst by 56%. Our own sum over the triangles stands in for the orbits where the usual sheets failed, where ρλ differs over tenfold between directions, or where the tensors at 0 and 295 K lie very far apart. In PBEsol, VASP with BoltzTraP2 repeated 131 cells of up to 8 atoms within a median 2.5% for equal paths and 5% for equal times, though a tenth were over about 20% off, and the worst 73%. The finer settings moved the mean transverse magnetoresistance at 100 T nm by a median 0.3% of itself and up to 20%, where it's over 0.001%. HSE06's k-mesh is twice as coarse as the others', and neither it nor the phonons' meshes were tested.", "lab_check": "Our Hall coefficients missed their lab check, which was fixed beforehand for equal paths. In 15 nonmagnetic compounds at room temperature, two of them silicides and none an aluminide, the main method's differed from the measured ones by a median 59%, with one sign wrong, and 5 of 14 elements' signs were wrong too. For equal times the compounds' differed by 57%, with no sign wrong. With the phonons' own scattering they differed by 39%, with no sign wrong, in the 14 that gave a value. Most of the measurements are of films or were read off figures, and three doubtful ones were left out. Other studies of three of our worst misses, which we looked for only afterwards, differ from those used by up to tenfold and lie nearer to ours, so these figures may overstate our errors up to twofold.", "doubts": ["Dispersion may matter to its structure, and was left out, so any weakly bound layers or chains may lie too far apart.", "Some of these results are doubtful; see the notes after them."], "with_the_phonons'_scattering": {"method": "The linearised Boltzmann equation was solved at 295 K, at each functional's own 0 K lattice and without spin–orbit coupling, with harmonic phonons and their couplings from density-functional perturbation theory. It leaves out thermal expansion, anharmonicity, defects and all other scattering. The mean free path is ρλ over the resistivity, averaged over three axes.", "no_result": {"r²SCAN": "Its harmonic phonons have imaginary modes, of up to 8.3i meV, beside which the scattering has no converged value.", "PBEsol": "Its harmonic phonons have imaginary modes, of up to 0.9i meV, beside which the scattering has no converged value.", "RPBE": "Its harmonic phonons have imaginary modes, of up to 9.5i meV, beside which the scattering has no converged value."}}, "Hall_coefficient_at_295_K_for_assumed_scattering_1e-10_m3_C": {"r²SCAN": {"equal_mean_free_paths": -1.35, "equal_relaxation_times": -1.81}, "PBEsol": {"equal_mean_free_paths": -0.789, "equal_relaxation_times": -1.66}, "LAK": {"equal_mean_free_paths": -1.28, "equal_relaxation_times": -1.78}, "HSE06": {"equal_mean_free_paths": -0.538, "equal_relaxation_times": -1.34}, "r²SCAN with spin–orbit coupling": {"equal_mean_free_paths": 0.745, "equal_relaxation_times": -0.677}}, "its_mean_for_equal_paths": {"sign": "The methods disagree on its sign.", "range_across_methods_1e-10_m3_C": 2.1, "as_percent_of_their_mean_size": 220.0, "equal_times_give_the_opposite_sign_in": ["r²SCAN with spin–orbit coupling"]}, "from_that_mean": {"r²SCAN": {"sign": "as of electrons", "Hall_density_1e22_per_cm3": 4.63, "Hall_density_per_atom": 1.32, "Hall_mobility_for_each_nm_of_path_cm2_V_s": 1.12}, "PBEsol": {"sign": "as of electrons", "Hall_density_1e22_per_cm3": 7.92, "Hall_density_per_atom": 2.26, "Hall_mobility_for_each_nm_of_path_cm2_V_s": 0.68}, "LAK": {"sign": "as of electrons", "Hall_density_1e22_per_cm3": 4.87, "Hall_density_per_atom": 1.39, "Hall_mobility_for_each_nm_of_path_cm2_V_s": 1.04}, "HSE06": {"sign": "as of electrons", "Hall_density_1e22_per_cm3": 11.6, "Hall_density_per_atom": 3.32, "Hall_mobility_for_each_nm_of_path_cm2_V_s": 0.414}}, "by_band_in_r²SCAN_for_equal_paths": {"about": "The bands near the Fermi level, upwards in energy, but for those with next to no part. Two that a screw axis sticks together on a face of the zone count as one.", "bands": [{"percent_of_the_conductivity": 0.0, "part_of_the_mean_Hall_coefficient_1e-10_m3_C": 0.005}, {"percent_of_the_conductivity": 86.7, "part_of_the_mean_Hall_coefficient_1e-10_m3_C": 0.68}, {"percent_of_the_conductivity": 10.9, "part_of_the_mean_Hall_coefficient_1e-10_m3_C": -1.23}, {"percent_of_the_conductivity": 2.4, "part_of_the_mean_Hall_coefficient_1e-10_m3_C": -0.804}]}, "magnetoresistance": {"about": "The rise of the resistivity in a field, in % and to no finer than 0.001, for equal paths. It depends only on the field times the path. A mean is over fields and currents along x, y and z. These values have no lab check.", "transverse_mean": {"r²SCAN": {"100 T nm": 4.4, "1000 T nm": 66.0}, "PBEsol": {"100 T nm": 4.5, "1000 T nm": 66.0}, "LAK": {"100 T nm": 4.0, "1000 T nm": 64.0}, "HSE06": {"100 T nm": 3.5, "1000 T nm": 56.0}, "r²SCAN with spin–orbit coupling": {"100 T nm": 2.5, "1000 T nm": 53.0}}, "longitudinal_mean": {"r²SCAN": {"100 T nm": 1.5, "1000 T nm": 14.0}, "PBEsol": {"100 T nm": 1.5, "1000 T nm": 13.0}, "LAK": {"100 T nm": 1.4, "1000 T nm": 14.0}, "HSE06": {"100 T nm": 0.97, "1000 T nm": 11.0}, "r²SCAN with spin–orbit coupling": {"100 T nm": 0.49, "1000 T nm": 6.1}}}, "Fermi_surface": {"r²SCAN": {"rho_lambda_1e-16_ohm_m2": 12.1, "mean_speed_1e5_m_s": 10.8, "ballistic_conductance_1e15_S_m2": {"(001)": 0.518, "(110)": 0.619, "(111)": 0.679}}, "PBEsol": {"rho_lambda_1e-16_ohm_m2": 11.6, "mean_speed_1e5_m_s": 10.4, "ballistic_conductance_1e15_S_m2": {"(001)": 0.532, "(110)": 0.645, "(111)": 0.712}}, "LAK": {"rho_lambda_1e-16_ohm_m2": 12.3, "mean_speed_1e5_m_s": 10.9, "ballistic_conductance_1e15_S_m2": {"(001)": 0.512, "(110)": 0.609, "(111)": 0.666}}, "HSE06": {"rho_lambda_1e-16_ohm_m2": 13.0, "mean_speed_1e5_m_s": 12.3, "ballistic_conductance_1e15_S_m2": {"(001)": 0.478, "(110)": 0.575, "(111)": 0.631}}, "r²SCAN with spin–orbit coupling": {"rho_lambda_1e-16_ohm_m2": 14.9, "mean_speed_1e5_m_s": 10.6, "ballistic_conductance_1e15_S_m2": {"(001)": 0.411, "(110)": 0.502, "(111)": 0.555}}}, "at_0_K": {"Hall_coefficient_1e-10_m3_C": {"r²SCAN": {"equal_mean_free_paths": -1.67, "equal_relaxation_times": -1.74}}, "largest_change_of_a_component_with_finer_meshes_and_sheets_in_r²SCAN": {"equal_mean_free_paths": {"1e-10_m3_C": 0.08, "percent_of_the_largest_component": 4.8}, "equal_relaxation_times": {"1e-10_m3_C": 0.017, "percent_of_the_largest_component": 1.0}}}, "copper_calculated_likewise": {"Hall_coefficient_at_295_K_1e-10_m3_C": {"with_the_phonons'_scattering": {"r²SCAN": -0.399, "PBEsol": -0.389, "RPBE": -0.477}, "equal_mean_free_paths": {"r²SCAN": -0.357, "PBEsol": -0.358, "LAK": -0.35, "HSE06": -0.375}, "equal_relaxation_times": {"r²SCAN": -0.452, "PBEsol": -0.453, "LAK": -0.444, "HSE06": -0.472}}, "transverse_magnetoresistance_at_100_T_nm_percent": {"r²SCAN": 0.027, "PBEsol": 0.027, "LAK": 0.027, "HSE06": 0.028}}, "structure_in_r²SCAN": {"conventional_cell": {"lengths_A": [6.1171, 6.1171, 6.1171], "angles_deg": [90.0, 90.0, 90.0]}, "primitive_vectors_A": [[-3.0585, 3.0585, 3.0585], [3.0585, -3.0585, 3.0585], [3.0585, 3.0585, -3.0585]], "fractional_sites": [["Ag", 0.0, 0.0, 0.0], ["Te", 0.0, 0.5, 0.5], ["Te", 0.5, 0.0, 0.5], ["Te", 0.5, 0.5, 0.0]]}, "notes_on_the_results": {"doubts": ["Its lattice has imaginary harmonic phonons at 295 K in r²SCAN, PBEsol and RPBE, of up to 9.5i meV. Whether the real crystal keeps this structure wasn't calculated."]}, "run_times": ["r²SCAN relaxation of the crystal, with a search for lower electronic states, in our DFT code (4 atoms): 34 s on 32 vCPUs (Intel Xeon).", "r²SCAN Fermi sheets at 295 K, with their orbits in a magnetic field, in our DFT code, in which at least one calculation stopped for want of memory: 19 s on 16 vCPUs (Intel Xeon).", "r²SCAN Fermi sheets at 295 K, with their orbits in a magnetic field, in our DFT code (4 atoms): 205 s on 16 vCPUs (Intel Xeon).", "r²SCAN Fermi sheets at 0 K, with their orbits in a magnetic field, in our DFT code (4 atoms): 40 s on 16 vCPUs (AMD EPYC).", "PBEsol Fermi sheets at 295 K, with their orbits in a magnetic field, in our DFT code, in which at least one calculation stopped for want of memory: 42 s on 16 vCPUs (Intel Xeon).", "PBEsol Fermi sheets at 295 K, with their orbits in a magnetic field, in our DFT code (4 atoms): 238 s on 16 vCPUs (Intel Xeon).", "LAK Fermi sheets at 295 K, with their orbits in a magnetic field, in our DFT code, in which at least one calculation stopped for want of memory: 23 s on 16 vCPUs (AMD EPYC 9755).", "LAK Fermi sheets at 295 K, with their orbits in a magnetic field, in our DFT code (4 atoms): 94 s on 16 vCPUs (AMD EPYC).", "HSE06 Fermi sheets at 295 K, with their orbits in a magnetic field, in our DFT code, in which at least one calculation stopped for want of memory: 34 s on 16 vCPUs (Intel Xeon).", "HSE06 Fermi sheets at 295 K, with their orbits in a magnetic field, in our DFT code (4 atoms): 55 s on 16 vCPUs (AMD EPYC).", "r²SCAN with spin–orbit coupling Fermi sheets at 295 K, with their orbits in a magnetic field, in our DFT code, in which at least one calculation stopped for want of memory: 91 s on 16 vCPUs (AMD EPYC).", "r²SCAN with spin–orbit coupling Fermi sheets at 295 K, with their orbits in a magnetic field, in our DFT code (4 atoms): 51 s on 16 vCPUs (AMD EPYC).", "r²SCAN Fermi sheets at 0 K, with their orbits in a magnetic field, in our DFT code, in which at least one calculation stopped for want of memory: 22 s on 16 vCPUs (AMD EPYC).", "r²SCAN Fermi sheets at 0 K, with their orbits in a magnetic field, in our DFT code (4 atoms): 45 s on 32 vCPUs (AMD EPYC).", "r²SCAN phonons and their Hall coefficient, in our DFT code (4 atoms): 394 s on 32 vCPUs (AMD EPYC).", "PBEsol relaxation of the crystal, with a search for lower electronic states, in our DFT code (4 atoms): 23 s on 32 vCPUs (Intel Xeon).", "PBEsol phonons and their Hall coefficient, in our DFT code (4 atoms): 443 s on 32 vCPUs (Intel Xeon).", "RPBE relaxation of the crystal, with a search for lower electronic states, in our DFT code (4 atoms): 24 s on 32 vCPUs (Intel Xeon).", "RPBE phonons and their Hall coefficient, in our DFT code (4 atoms): 233 s on 32 vCPUs (AMD EPYC).", "r²SCAN Fermi sheets at 295 K, for the sum over their triangles, in our DFT code, in which at least one calculation stopped for want of memory: 155 s on 16 vCPUs (Intel Xeon).", "r²SCAN Fermi sheets at 295 K, for the sum over their triangles, in our DFT code (4 atoms): 369 s on 32 vCPUs (AMD EPYC).", "PBEsol Fermi sheets at 295 K, for the sum over their triangles, in our DFT code, in which at least one calculation stopped for want of memory, 2 runs: 26 to 30 s each on 16 vCPUs (AMD EPYC).", "PBEsol Fermi sheets at 295 K, for the sum over their triangles, in our DFT code, in which at least one calculation stopped for want of memory, 2 runs: 112 to 132 s each on 32 vCPUs (AMD EPYC, Intel Xeon).", "PBEsol Fermi sheets at 295 K, for the sum over their triangles, in our DFT code, 2 runs (4 atoms): 269 to 955 s each on 32 vCPUs (Intel Xeon).", "LAK Fermi sheets at 295 K, for the sum over their triangles, in our DFT code, in which at least one calculation stopped for want of memory, 2 runs: 86 to 134 s each on 16 vCPUs (AMD EPYC, Intel Xeon).", "LAK Fermi sheets at 295 K, for the sum over their triangles, in our DFT code, 2 runs (4 atoms): 133 to 591 s each on 32 vCPUs (AMD EPYC, Intel Xeon).", "HSE06 Fermi sheets at 295 K, for the sum over their triangles, in our DFT code, 2 runs (4 atoms): 233 to 311 s each on 16 vCPUs (AMD EPYC, Intel Xeon).", "r²SCAN with spin–orbit coupling Fermi sheets at 295 K, for the sum over their triangles, in our DFT code, in which at least one calculation stopped for want of memory: 21 s on 16 vCPUs (AMD EPYC).", "r²SCAN with spin–orbit coupling Fermi sheets at 295 K, for the sum over their triangles, in our DFT code (4 atoms): 44 s on 32 vCPUs (AMD EPYC)."]}